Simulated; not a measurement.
{"formula": "Sr2Au4Ga3Si", "space_group": "P-4m2", "property": "relaxed structure and formation energy", "method": {"name": "r²SCAN", "program": "our DFT code", "known_error": "On alloys and other crystals with few anions or none in our tests, it missed measured formation enthalpies by 0.05 eV per atom and volumes by 1.5% on average. Its competing phases and elements may have used any of our builds. Put on one zero, their energies agreed within 0.13 meV per atom in nine of ten, but about one magnetic run in fifty ended in another state."}, "notes": ["A learned potential took the relaxation's first steps, and DFT finished it. No distortion of lower symmetry was looked for, except any that an order of spins or orbitals brings, so the crystal may be unstable against one.", "The values with spin–orbit coupling rest on a further run, with no atom moved. All the others leave it out. In our tests on six compounds, our DFT code and VASP differed by 0.01 eV per atom on average in the coupling's effect on the formation energy.", "The hull is built from a list of measured and predicted phases of these elements, in the same method. Most of those were relaxed by a learned potential and then loosely by DFT, which in a few left the potential's cell as it was.", "In our tests the cohesive energies of 22 transition metals missed by 0.4 eV per atom on average, and a compound carries its elements' errors in proportion.", "The states at the Fermi level are averaged over about 0.1 eV.", "A label such as Au1 counts that element's sites, in the structure's order.", "The formation energy is relative to fcc Sr (ferromagnetic in r²SCAN, unlike the real metal; the moments lower that metal by about 8 meV per Sr atom), fcc Au, α-Ga and diamond Si.", "Our list of phases has no other structure of this formula, so none was compared."], "values": {"formation_energy_eV_per_atom": -0.593, "energy_above_hull_meV_per_atom": 19, "cohesive_energy_eV_per_atom": 3.64, "band_gap_eV": 0.0, "states_at_fermi_level_per_eV_per_atom": 0.38, "unenhanced_sommerfeld_coefficient_mJ_per_K2_per_mol_of_atoms": 0.9, "density_g_per_cm3": 9.47, "volume_Å3_per_atom": 21.05, "magnetic_order": "none", "formation_energy_with_spin_orbit_eV_per_atom": -0.615, "band_gap_with_spin_orbit_eV": 0.0, "states_at_fermi_level_with_spin_orbit_per_eV_per_atom": 0.38, "dimensions_of_bonding": 3, "is_polar": false, "nearest_neighbours_Å": {"Au–Ga": 2.59, "Au–Si": 2.59, "Sr–Ga": 3.41}, "neighbours": {"Sr": "6 Ga (2 at 3.41 and 4 at 3.44 Å), 2 Si at 3.41 Å and 8 Au (4 at 3.43 and 4 at 3.46 Å)", "Au1 and Au2": "4 Ga at 2.61 Å, 4 Au at 3.18 Å and 4 Sr at 3.46 Å [distorted cuboctahedron]", "Au3": "3 Ga (2 at 2.59 and 1 at 2.60 Å), 2 Si at 2.59 Å and 4 Sr at 3.43 Å", "Ga1": "4 Au at 2.59 Å, 4 Si at 3.18 Å and 4 Sr at 3.41 Å", "Ga2": "5 Au (1 at 2.60 and 4 at 2.61 Å) and 4 Sr at 3.44 Å", "Si": "4 Au at 2.59 Å, 4 Ga at 3.18 Å and 4 Sr at 3.41 Å"}, "lowest_mixture_of_other_formulas": [{"formula": "SrAu2Ga2", "space_group": "P4/nmm", "share_of_atoms": 0.75, "formation_energy_eV_per_atom": -0.64, "structure_is_from": "the Materials Project"}, {"formula": "SrAu3Si", "space_group": "P4/nmm", "share_of_atoms": 0.15, "formation_energy_eV_per_atom": -0.606, "structure_is_by_analogy": true}, {"formula": "Sr2AuSi3", "space_group": "Fmmm", "share_of_atoms": 0.06, "formation_energy_eV_per_atom": -0.692, "structure_is_from": "OQMD"}, {"formula": "Si", "share_of_atoms": 0.04}], "energy_above_that_mixture_meV_per_atom": 19}, "structure": {"cell": {"a": 4.496, "c": 10.412}, "sites": [["Sr", "2g", 0, 0.5, 0.2531], ["Au", "1a", 0, 0, 0], ["Au", "1b", 0.5, 0.5, 0], ["Au", "2g", 0, 0.5, 0.6229], ["Ga", "1c", 0.5, 0.5, 0.5], ["Ga", "2g", 0, 0.5, 0.8724], ["Si", "1d", 0, 0, 0.5]], "relaxed_in": "r²SCAN", "before_relaxation": {"source": "a calculated one from the Alexandria database", "space_group": "P-4m2", "cell": {"a": 4.55, "c": 10.519}, "sites": [["Sr", "2g", 0, 0.5, 0.2533], ["Au", "1a", 0, 0, 0], ["Au", "1b", 0.5, 0.5, 0], ["Au", "2g", 0, 0.5, 0.6246], ["Ga", "1c", 0.5, 0.5, 0.5], ["Ga", "2g", 0, 0.5, 0.873], ["Si", "1d", 0, 0, 0.5]]}}, "notes_on_the_results": {"notes": ["No lower state came from starting with parallel spins."]}, "run_times": {"relaxation_and_ground_state": ["The learned potential PET-MAD, first guess at the structure, which DFT may not use (10 atoms): 18 s on 4 vCPUs (AMD EPYC).", "Our DFT code, r²SCAN single point, 5 runs (10 atoms): from 10 s (144 k-points, light settings) to 26 s (432 k-points) on 4 vCPUs (AMD EPYC), summing to 95 s.", "Our DFT code, r²SCAN relaxation, 2 runs (10 atoms): 18 s (432 k-points, 5 steps) and 19 s (196 k-points, 4 steps) on 16 vCPUs.", "Our DFT code, r²SCAN single point with band energies (10 atoms, 216 k-points, bands at 121 k-points): 16 s on 16 vCPUs (AMD EPYC).", "Our DFT code, r²SCAN single point with density of states (10 atoms, 147 k-points, 1,176-point k-mesh for the density of states): 15 s on 16 vCPUs (AMD EPYC).", "Our DFT code, r²SCAN+SOC single point with density of states (10 atoms, 147 k-points, 1,176-point k-mesh for the density of states): 55 s on 16 vCPUs (AMD EPYC).", "Together these used 40 vCPU-minutes."]}}